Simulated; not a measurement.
{"formula": "NbO2", "space_group": "P2/c", "property": "Seebeck coefficient against doping and temperature", "of": {"carriers": "holes"}, "method": {"name": "Boltzmann equation at a constant relaxation time, on r²SCAN's bands with spin–orbit coupling", "program": "The DFT code and BoltzTraP2 26.3.1", "known_error": "In our tests on six undoped semimetals at 300 K, it had the wrong sign in four, and missed the measured coefficients by 9 to 177 μV/K. In later tests with the DFT code on ScAs and WSi₂, whose bands overlap by over 1 eV, it had the right signs, and missed their small coefficients by up to 7 μV/K. Our only test on a doped crystal whose bands overlap by over 0.1 eV in r²SCAN was Cu₃SbSe₄, which is really a semiconductor, and there it missed measured coefficients by up to 340 μV/K."}, "notes": ["BoltzTraP2 interpolated the bands from 617 k-points that symmetry leaves distinct, and misses further points near the edges by about 4 meV.", "Each mass is that of one parabolic band with as many holes and the same conductivity or Seebeck coefficient. Those are of the holes alone, and count the undoped crystal's own among them.", "The values without an axis are for grains of all orientations side by side. In so low a symmetry the axes are the conductivity's principal ones, which are found anew at each doping and temperature.", "While one sign of carrier conducts, the coefficient depends on how the relaxation time changes with energy, and not on its length. The second set of values has scattering in proportion to the density of states, which in doped crystals missed measurements by more, nearly always falling short, and sometimes had the wrong sign. Among undoped semimetals it had the measured sign in CoSi, NbP, NbAs, TaAs and ScAs, but on r²SCAN's bands not in Fe₂VAl.", "Doping only moves the Fermi level in the static crystal's bands, which is crude at 10²¹ per cm³. Phonon drag and polarons are left out, and whether the crystal can be so doped or so heated isn't calculated."], "caution": "Some of these results are doubtful; see the notes after them.", "structure": {"cell": {"a": 4.836, "b": 5.732, "c": 5.044, "beta": 94.25}, "sites": [["Nb", "2e", 0, 0.1246, 0.25], ["Nb", "2f", 0.5, 0.664, 0.25], ["O", "4g", 0.2493, 0.1414, 0.9255], ["O", "4g", 0.2731, 0.3802, 0.4076]], "relaxed_in": "r²SCAN", "starting_structure": "a calculated one from the Alexandria database"}, "values": {"net_doping_per_cm3": [1e+18, 1e+19, 1e+20, 1e+21], "seebeck_coefficient_microvolt_per_K": {"300 K": [8, 8, 10, 15], "600 K": [1, 2, 3, 15], "900 K": [-5, -5, -4, 10]}, "seebeck_coefficient_with_scattering_by_density_of_states_microvolt_per_K": {"300 K": [16, 15, 13, -1], "600 K": [22, 22, 21, 8], "900 K": [21, 21, 20, 12]}, "seebeck_coefficient_by_axis_microvolt_per_K": {"best conducting": {"300 K": [25, 25, 26, 27], "600 K": [35, 35, 36, 40], "900 K": [35, 35, 37, 43]}, "second": {"300 K": [-3, -3, -1, 3], "600 K": [-27, -27, -25, -9], "900 K": [-39, -39, -38, -22]}, "third": {"300 K": [-17, -17, -16, -11], "600 K": [-43, -43, -42, -29], "900 K": [-61, -60, -60, -48]}}, "conductivity_over_relaxation_time_1e18_per_ohm_m_s": {"300 K": [49, 49, 49, 56], "600 K": [54, 54, 54, 57], "900 K": [60, 60, 60, 61]}, "conductivity_over_relaxation_time_by_axis_1e18_per_ohm_m_s": {"best conducting": {"300 K": [75, 75, 77, 98], "600 K": [83, 83, 84, 99], "900 K": [92, 92, 93, 100]}, "second": {"300 K": [38, 38, 38, 40], "600 K": [42, 42, 42, 40], "900 K": [48, 48, 47, 45]}, "third": {"300 K": [33, 33, 33, 30], "600 K": [36, 36, 35, 31], "900 K": [39, 39, 38, 34]}}, "undoped_seebeck_coefficient_microvolt_per_K": {"300 K": 8, "600 K": 1, "900 K": -5}, "undoped_seebeck_coefficient_with_scattering_by_density_of_states_microvolt_per_K": {"300 K": 16, "600 K": 22, "900 K": 21}, "undoped_seebeck_coefficient_by_axis_microvolt_per_K": {"best conducting": {"300 K": 25, "600 K": 35, "900 K": 35}, "second": {"300 K": -3, "600 K": -27, "900 K": -39}, "third": {"300 K": -17, "600 K": -43, "900 K": -61}}, "undoped_conductivity_over_relaxation_time_1e18_per_ohm_m_s": {"300 K": 49, "600 K": 54, "900 K": 60}, "undoped_conductivity_over_relaxation_time_by_axis_1e18_per_ohm_m_s": {"best conducting": {"300 K": 75, "600 K": 83, "900 K": 92}, "second": {"300 K": 38, "600 K": 42, "900 K": 48}, "third": {"300 K": 33, "600 K": 36, "900 K": 39}}, "undoped_carriers_of_each_sign_per_cm3": {"300 K": 8.9e+20, "600 K": 1.1e+21, "900 K": 1.4e+21}, "fermi_level_below_the_valence_band_top_eV": {"300 K": [0.22, 0.22, 0.23, 0.29], "600 K": [0.23, 0.23, 0.24, 0.29], "900 K": [0.24, 0.24, 0.25, 0.29]}, "conductivity_mass_in_electron_masses": {"300 K": [0.92, 0.92, 0.93, 1.0], "600 K": [1.0, 1.0, 1.0, 1.1], "900 K": [1.2, 1.2, 1.2, 1.3]}, "seebeck_mass_in_electron_masses": {"300 K": [1.4, 1.4, 1.5, 1.6], "600 K": [1.5, 1.5, 1.5, 1.5], "900 K": [1.5, 1.5, 1.5, 1.5]}, "highest_power_factor_over_relaxation_time_1e10_W_per_m_K2_s": {"300 K": 1.2, "600 K": 1.4, "900 K": 0.58}, "doping_at_that_power_factor_per_cm3": {"300 K": 1e+21, "600 K": 1e+21, "900 K": 1e+21}, "seebeck_coefficient_at_that_power_factor_microvolt_per_K": {"300 K": 15, "600 K": 15, "900 K": 10}, "overlap_of_these_bands_eV": 0.46}, "ground_state": {"method": "r²SCAN", "program": "dft", "energy_above_hull_meV_per_atom": 78, "magnetic_order": "none"}, "notes_on_the_results": {"notes": ["The undoped crystal's own electrons and holes change the coefficient by 10 μV/K or more up to 10²¹ per cm³ at 300 K, up to 10²¹ at 600 K and up to 10²¹ at 900 K, and the second set's often at heavier doping and lower temperature too. Those values, of which some even have their sign reversed, hang on the overlap, and on giving electrons and holes the same relaxation time. r²SCAN can close a real gap.", "The bands have an overlap of 0.46 eV, against an overlap of 0.48 eV without spin–orbit coupling. A narrow gap or an overlap can change much with the method, and these results with it.", "Within 0.3 eV of their top, the valence bands have maxima at the zone-boundary point k = (0.5, 0, 0) (one valley) and at the zone-boundary point k = (0, 0.5, 0) (one valley, 0.16 eV lower). Here k is in the reciprocal axes of the conventional cell. Valleys with a barrier of under 15 meV between them count as one.", "If the real crystal has a gap, even HSE06 may leave it too narrow or closed, since the structure was relaxed without one, which can move the bonds that set it.", "The undoped values hang on the overlap, and the coefficient above all on the assumption that electrons and holes have the same relaxation time. At 900 K the two sets disagree even in its sign, so the bands alone don't settle it.", "The highest power factor is sought among the dopings of 10¹⁷ to 10²¹ per cm³ that give the coefficient the carriers' own sign, and leave the Fermi level within 0.5 eV of the overlap. At 300, 600 and 900 K it is still rising at one of those limits. At 300, 600 and 900 K its coefficient is under 100 μV/K in size, so the carriers' own conduction of heat would leave a poor thermoelectric.", "The remaining notes are on the crystal's structure and ground state.", "The crystal lies 78 meV per atom above another structure of this formula, one from the Materials Project in space group I4_1/a.", "The ground state's bands, in r²SCAN, touch or overlap only slightly, and that functional can close a real gap."]}, "run_times": {"this_property": ["r²SCAN+SOC single point with band energies, 3 runs (12 atoms, 360 k-points): from 25 s (bands at 264 k-points) to 58 s (bands at 296 k-points) on 16 vCPUs, summing to 2.0 min.", "BoltzTraP2, band interpolation and Boltzmann transport (12 atoms, 8 bands, 617 irreducible k-points): 10 s on 4 vCPUs (AMD EPYC).", "BoltzTraP2, band interpolation and search for valleys (12 atoms, 8 bands, 617 irreducible k-points): 7 s on 4 vCPUs (AMD EPYC).", "Together these used 33 vCPU-minutes."]}}